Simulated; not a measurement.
{"formula": "Pt2SnS6", "space_group": "C2/m", "property": "effective masses", "method": {"name": "r²SCAN+rVV10 without spin–orbit coupling or phonons, as the bare bands' conductivity masses, averaged over each edge's carriers at 300 K", "program": "The DFT code and BoltzTraP2 26.3.1", "known_error": "In our tests against HSE06 with spin–orbit coupling, r²SCAN's mean masses were 8% off for the electrons of 12 semiconductors and 13% off for the holes of nine, which were mostly too light."}, "notes": ["A carrier's mass is the harmonic mean over directions.", "The distance to the next band is the least at one k-point, among the states within 0.1 eV of the edge.", "Spin–orbit coupling on its heavy atoms can change the masses markedly.", "Coordinates of k are in the reciprocal axes of the conventional cell.", "The remaining notes are on the crystal's structure and ground state.", "The gap in r²SCAN+rVV10 is typically 20 to 30% too narrow, by our tests."], "values": {"electron_mass_mₑ": 0.76, "electron_masses_by_direction_mₑ": {"at 12° from [101]": 0.62, "along b": 0.63, "at 4° from [10−1]": 1.3}, "electron_mass_within_layers_mₑ": 0.64, "electron_density_of_states_mass_mₑ": 1.2, "effective_density_of_conduction_states_at_300_K_per_cm3": 3.4e+19, "conduction_bottom_at": "near k = (0, 0.29, 0)", "distance_to_the_next_conduction_band_eV": 0.24, "hole_mass_mₑ": 1.3, "hole_masses_by_direction_mₑ": {"at 5° from a": 0.71, "along b": 1.8, "at 5° from the normal to the ab plane": 3.7}, "hole_mass_within_layers_mₑ": 2.4, "hole_density_of_states_mass_mₑ": 3.5, "effective_density_of_valence_states_at_300_K_per_cm3": 1.6e+20, "valence_top_at": "near k = (0.02, 0.08, 0.07)", "distance_to_the_next_valence_band_eV": 0.16}, "structure": {"cell": {"a": 11.417, "b": 3.579, "c": 9.937, "beta": 113.78}, "sites": [["Pt", "4i", 0.3312, 0, 0.6641], ["Sn", "2a", 0, 0, 0], ["S", "4i", 0.0165, 0, 0.2647], ["S", "4i", 0.3206, 0, 0.42], ["S", "4i", 0.3257, 0, 0.9016]], "relaxed_in": "r²SCAN+rVV10", "starting_structure": "a calculated one from the Alexandria database"}, "ground_state": {"method": "r²SCAN+rVV10", "program": "dft", "energy_above_hull_meV_per_atom": 0, "magnetic_order": "none"}, "run_times": {"this_property": ["r²SCAN+rVV10 single point with band energies, 5 runs (9 atoms, 54 k-points): from 6 s (bands at 82 k-points) to 11 s (bands at 320 k-points) on 16 vCPUs (AMD EPYC), summing to 46 s.", "r²SCAN+rVV10 single point with band energies (9 atoms, 54 k-points, bands at 2 k-points): 8 s on 4 vCPUs (AMD EPYC).", "BoltzTraP2, band interpolation and Boltzmann transport (9 atoms, 5 bands, 581 irreducible k-points): 6 s on 4 vCPUs (AMD EPYC).", "Together these used 13 vCPU-minutes."]}}